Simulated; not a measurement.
{"formula": "Sr2AuIn2", "space_group": "C2/m", "property": "Mössbauer parameters", "of": {"nucleus": "197Au"}, "method": {"name": "r²SCAN", "program": "dft", "known_error": "Those of linear gold(I) were 11 to 38% too small, and those of square-planar gold(III) up to 1.9 mm/s off, most of all where the measured one is near zero."}, "notes": ["Spin–orbit coupling is left out, which can move the gradients at and beside Au and In. In our tests it moved some heavy elements' by next to nothing, and Bi's in Bi₂Se₃ by over half.", "The line was fitted to shifts from −1.47 to +2.45 mm/s, so one outside that range may be further off."], "values": {"sites": {"Au": {"isomer_shift_mm_per_s": null, "quadrupole_splitting_mm_per_s": 1.87, "Vzz_1e21_V_per_m2": 17.3, "asymmetry": 0.33, "Vzz_axis": "at 83° to its shortest bond (to In)"}}}, "structure": {"cell": {"a": 11.538, "b": 4.882, "c": 12.043, "beta": 116.8}, "sites": [["Sr", "4i", 0.0071, 0, 0.3332], ["Sr", "4i", 0.1937, 0, 0.1174], ["Au", "4i", 0.2795, 0, 0.6598], ["In", "4i", 0.3439, 0, 0.4431], ["In", "4i", 0.4861, 0, 0.1149]], "relaxed_in": "r²SCAN", "starting_structure": "a calculated one from the Alexandria database"}, "ground_state": {"method": "r²SCAN", "program": "dft", "energy_above_hull_meV_per_atom": 68, "magnetic_order": "none"}, "notes_on_the_results": {"notes": ["The parameters are for atoms at rest. Velocities are for the γ ray of 77.3 keV. The splitting has the sign of eQVzz, for the ground level's tabulated quadrupole moment Q of +547 mb (Stone, IAEA, INDC(NDS)-0833, 2021).", "At Au the isomer shift comes out as +4.07 mm/s.", "By Löwdin's projections in the DFT code, Au's d orbitals hold 9.64 electrons, and dxy + dx²−y² − (dxz + dyz)/2 − dz² is −0.02, with z along the axis of Vzz. These counts move charge from anions to cations, so they compare only between sites with like neighbours, and to about 0.03 electron. A positive imbalance makes Vzz more positive, but uneven p orbitals, which aren't counted, often outweigh it.", "The isomer shift is against a source in Pt, from the density at the nucleus by a straight line that is fitted to the measured shifts of 12 sites. It misses those by nearly a fifth of their range, so the shift isn't given as a value."]}, "run_times": {"this_property": ["r²SCAN single point with electric field gradients (10 atoms, 1,512 k-points): 79 s on 16 vCPUs (Intel Xeon).", "r²SCAN single point with electric field gradients on a coarser k-mesh as a check (10 atoms, 756 k-points): 2.7 min on 4 vCPUs (Intel Xeon).", "r²SCAN single point (10 atoms, 300 k-points): 18 s on 16 vCPUs (AMD EPYC).", "Together these used 37 vCPU-minutes."]}}